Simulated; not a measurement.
{"formula": "RbLaGeSe4", "space_group": "P2_1", "property": "Bader charges", "method": {"name": "r²SCAN+rVV10, with Bader's analysis of the density", "program": "our DFT code", "known_error": "In our tests on over 100 crystals, our DFT code's and VASP's mean charges of an element differed by 0.01 e in the median, and by about 0.3 e at most, in perchlorates, where our DFT code's match a calculation with all the electrons."}, "notes": ["A Bader charge is not an oxidation state: in a salt it's usually smaller, and in an alloy it also counts how the atoms share the space.", "Our own script averages the atoms' charges, and gives any maximum of the density on a bond between two like atoms of a non-metal or metalloid to those atoms.", "The remaining notes are on the crystal's structure and ground state.", "The gap in r²SCAN+rVV10 is typically 20 to 30% too narrow, by our tests."], "values": {"mean_charges_e": {"Rb": 0.83, "La": 1.87, "Ge": 1.0, "Se": -0.93}, "mean_basin_volumes_Å3": {"Rb": 29.1, "La": 22.1, "Ge": 14.8, "Se": 36.9}}, "structure": {"cell": {"a": 6.879, "b": 7.067, "c": 9.292, "beta": 108.65}, "sites": [["Rb", "2a", 0.2411, 0, 0.4371], ["La", "2a", 0.2663, 0.9863, 0.9466], ["Ge", "2a", 0.2898, 0.5163, 0.1821], ["Se", "2a", 0.0846, 0.5625, 0.9271], ["Se", "2a", 0.095, 0.5151, 0.3456], ["Se", "2a", 0.4655, 0.2618, 0.772], ["Se", "2a", 0.4953, 0.2433, 0.2154]], "relaxed_in": "r²SCAN+rVV10", "starting_structure": "a calculated one from the Open Quantum Materials Database"}, "ground_state": {"method": "r²SCAN+rVV10", "program": "our DFT code", "energy_above_hull_meV_per_atom": 0, "magnetic_order": "none"}, "run_times": {"this_property": ["Our DFT code, r²SCAN+rVV10 single point with Bader charges (14 atoms, 96 k-points): 52 s on 16 vCPUs (Intel Xeon)."]}}